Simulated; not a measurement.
{"formula": "Co3O4", "space_group": "Fd-3m", "property": "electronic permittivity and Born charges", "method": {"name": "HSE06 perturbation theory, with the ions held, on the structure from r²SCAN+U (U = 2.3 eV on Co), in its magnetic order and averaged over that order's domains", "program": "dft", "known_error": "In our tests of HSE06 on 15 magnetic insulators, beside four in which it gave no value or didn't finish, the electronic permittivity was typically 6% from the measured one, and no crystal's mean error was much over 10%, except in two compounds of Eu, whose values were 20 and 51% too high."}, "notes": ["The indices and the reflectance, at normal incidence, hold well below the gap and above the vibrations, and the polarisability is by Clausius and Mossotti's relation.", "Tensors have x along a and y in the plane of a and b, and a Born tensor is that of the atom at its site's listed position, with a row for each direction of the field. An element's sites are numbered in the structure's order.", "The structure's stability wasn't tested in HSE06.", "The remaining notes are on the crystal's structure and ground state.", "In our tests on oxides, the gap in r²SCAN with a U missed measured ones by 0.5 eV on average, and was about as often too wide as too narrow.", "r²SCAN+U can choose the wrong magnetic order, or give one to a crystal that really has none."], "values": {"electronic_permittivity": 5.86, "refractive_index": 2.42, "principal_refractive_indices": [2.42, 2.42, 2.42], "birefringence": 0.0, "reflectance_below_the_gap": 0.172, "electronic_polarisability_Å3_per_formula_unit": 9.75, "electronic_permittivity_tensor": [[5.86, 0, 0], [0, 5.86, 0], [0, 0, 5.86]], "born_charges_e": [{"site": "Co1", "mean": 2.34}, {"site": "Co2", "mean": 2.6, "tensor": [[2.6, 0.64, 0.64], [0.64, 2.6, 0.64], [0.64, 0.64, 2.6]]}, {"site": "O", "mean": -1.89, "tensor": [[-1.89, 0.04, 0.04], [0.04, -1.89, 0.04], [0.04, 0.04, -1.89]]}]}, "structure": {"origin_choice": 2, "cell": {"a": 8.084}, "sites": [["Co", "8a", 0.125, 0.125, 0.125], ["Co", "16d", 0.5, 0.5, 0.5], ["O", "32e", 0.2639, 0.2639, 0.2639]], "relaxed_in": "r²SCAN+U (U = 2.3 eV on Co)", "starting_structure": "a measured one from the Crystallography Open Database"}, "ground_state": {"method": "r²SCAN+U", "program": "dft", "energy_above_hull_meV_per_atom": 0, "magnetic_order": "antiferromagnetic"}, "run_times": {"this_property": ["HSE06 single point (28 atoms, 25 k-points, spin-polarised): 4.1 min on 16 vCPUs (Intel Xeon).", "HSE06 DFPT permittivity and Born charges with their ground state (28 atoms, 25 k-points, spin-polarised): 11 min on 16 vCPUs (AMD EPYC).", "Together these used 4.0 vCPU-hours."]}}